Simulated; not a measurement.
{"formula": "Ta3VRu4", "space_group": "Pmmm", "property": "magnetocrystalline anisotropy and orbital moments", "method": {"name": "r²SCAN with spin–orbit coupling, in the projected form, by second variation, summed by tetrahedra", "program": "dft", "known_error": "On 20 ferromagnetic metals in our tests, given their measured structures and orders, it had the measured easy direction for 16 and the anisotropy constant within a factor of two for 10, but another order can reverse its sign. r²SCAN has no unique form for spins that can tilt. On 60 random magnets with small cells, in the DFT code but with smearing, older PAW data and coarser k-meshes, the spin–orbit part in its multicollinear form, which we trust less, differed from the projected form's by a median of 21%, and had the other sign for 6. In the projected form, second variation came within 10% of self-consistent runs for 56 of the 58 of those that had both."}, "notes": ["With so heavy an element, second variation can be a third off a self-consistent result.", "The anisotropy is for 0 K, and includes the dipolar energy. We haven't tested the orbital moments against measurements.", "An element's sites are numbered as they come in the structure.", "The remaining notes are on the crystal's structure and ground state.", "r²SCAN can give a metal moments that are too large, or that the real one lacks, and can choose the wrong order."], "caution": "The crystal's structure or ground state is in some doubt; see the notes after the results.", "structure": {"cell": {"a": 3.283, "b": 4.306, "c": 8.673}, "sites": [["Ta", "1a", 0, 0, 0], ["Ta", "2r", 0, 0.5, 0.2642], ["V", "1c", 0, 0, 0.5], ["Ru", "1f", 0.5, 0.5, 0], ["Ru", "1h", 0.5, 0.5, 0.5], ["Ru", "2s", 0.5, 0, 0.2444]], "relaxed_in": "r²SCAN", "starting_structure": "a calculated one from the Alexandria database"}, "values": {"anisotropy_constant_MJ_per_m3": 0.055, "anisotropy_energy_meV_per_magnetic_atom": 0.042, "easy_axis": "b", "hard_axis": "c", "direction_is_clear_of_the_k_point_error": false, "orbital_moments_μB": {"spins along b": {"Ta1": 0.003, "V": -0.006}, "spins along a": {"Ta1": -0.004, "V": -0.024}}}, "ground_state": {"method": "r²SCAN", "program": "dft", "energy_above_hull_meV_per_atom": 61, "magnetic_order": "antiferromagnetic"}, "notes_on_the_results": {"notes": ["In the calculated order, spins are opposed in all of the V–V pairs at 3.28 Å and in all at 4.31 Å. The real crystal's pattern can be another.", "Spin–orbit coupling is added to the collinear state by second variation. In r²SCAN the spin moments within atomic spheres are V ±1.75 μB.", "The easiest direction comes out as b. Spins along a cost 0.042 meV per magnetic atom more, and along c, the hardest, 0.287. The barrier between the first two is K = 0.055 MJ/m³, to within about 0.033 from the k-points and how they are summed. K is too near its error, so which direction is easier isn't settled.", "In meV per magnetic atom, the energy along a less that along b is made of +0.0138 from spin–orbit coupling in second variation with smearing, +0.0168 from removing the smearing and +0.0113 from the dipolar fields between the atoms (without a sample's shape). Half the change in each element's spin–orbit energy is Ta −0.0021, V −0.0132, Ru +0.0330. That splits what two elements cause together equally between them, and would add up to the first part if second order were exact. The shares leave out what removing the smearing adds, so they are at best a rough guide to which element causes the anisotropy.", "Orbital moments are means over a site's atoms, projected on orthogonalised (Löwdin) atomic orbitals, in second variation, and positive where parallel to the atom's spin.", "The dipolar part is summed over the spin density of the run without spin–orbit coupling. It leaves out each atom's field on itself, taking an atom to be all the points that lie nearest to it. With touching spheres as the atoms, it would be +0.0114 meV per magnetic atom, in place of +0.0113.", "In its projected form, r²SCAN sees the spin density only along the direction that is being tested, so a tilt of the spins away from that direction has no exchange field.", "The finest k-mesh has 1,440 points. The directions' energies are summed on it by tetrahedra, which have no smearing but converge more slowly with the k-mesh. The density, the spin and orbital moments and the elements' shares have a Gaussian smearing of 0.1 eV. The PAW data and the cutoff, of 495 eV, are the defaults of the DFT code.", "The remaining notes are on the crystal's structure and ground state.", "Against the structure on which the magnetic orders were first compared, the lowest one's relaxation strains the crystal by up to 1.2%."]}, "run_times": {"this_property": ["r²SCAN single point (16 atoms, 180 k-points, spin-polarised): 63 s on 8 vCPUs (Intel Xeon).", "NumPy and SciPy, dipolar sum over the spin density: 6 s on 8 vCPUs (Intel Xeon).", "r²SCAN single point with force-theorem magnetic anisotropy, continued from the converged state (16 atoms, 180 k-points, 1,440-point k-mesh for the non-self-consistent bands, spin-polarised): 7.5 min on 8 vCPUs (Intel Xeon).", "Together these used 69 vCPU-minutes."]}}